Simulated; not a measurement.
{"formula": "Lu2O3", "space_group": "R-3c", "property": "effective masses", "method": {"name": "r²SCAN without spin–orbit coupling or phonons, as the bare bands' conductivity masses, averaged over each edge's carriers at 300 K", "program": "The DFT code and BoltzTraP2 26.3.1", "known_error": "We have no test on bands as narrow as its holes', whose masses depend strongly on the functional, and whose real carriers often hop as small polarons, while in our tests the electrons' masses of 12 semiconductors were 8% off HSE06's."}, "notes": ["A carrier's mass is the harmonic mean over directions.", "The distance to the next band is the least at one k-point, among the states within 0.1 eV of the edge.", "r²SCAN puts lutetium's filled 4f level too high, so it may form the valence top here or mix into it, where a real crystal's doesn't.", "The remaining notes are on the crystal's structure and ground state.", "The gap in r²SCAN is typically 20 to 30% too narrow, by our tests."], "caution": "The crystal's structure or ground state is in some doubt; see the notes after the results.", "values": {"electron_mass_mₑ": 0.42, "electron_masses_by_direction_mₑ": {"in the ab plane": 0.44, "along c": 0.4}, "electron_density_of_states_mass_mₑ": 0.42, "effective_density_of_conduction_states_at_300_K_per_cm3": 6.7e+18, "conduction_bottom_at": "Γ", "distance_to_the_next_conduction_band_eV": 1.74, "hole_mass_mₑ": 4.0, "hole_masses_by_direction_mₑ": {"in the ab plane": 4.0, "along c": 3.9}, "hole_density_of_states_mass_mₑ": 4.9, "effective_density_of_valence_states_at_300_K_per_cm3": 2.8e+20, "valence_top_at": "Γ", "distance_to_the_next_valence_band_eV": 0.0}, "structure": {"cell": {"a": 5.631, "c": 14.852}, "sites": [["Lu", "12c", 0, 0, 0.1426], ["O", "18e", 0.2946, 0, 0.25]], "relaxed_in": "r²SCAN", "starting_structure": "a calculated one from the Alexandria database"}, "ground_state": {"method": "r²SCAN", "program": "dft", "energy_above_hull_meV_per_atom": 44, "magnetic_order": "none"}, "notes_on_the_results": {"notes": ["The remaining notes are on the crystal's structure and ground state.", "The crystal lies 44 meV per atom above another structure of this formula, a measured one (COD 1537844) in space group Ia-3."]}, "run_times": {"this_property": ["r²SCAN single point with band energies, 2 runs (10 atoms, 4×4×4 k-mesh): 6 s (bands at 23 k-points) and 9 s (bands at 49 k-points) on 4 vCPUs (AMD EPYC).", "r²SCAN single point with band energies, 4 runs (10 atoms, 4×4×4 k-mesh): from 5 s to 12 s (both of those: bands at 320 k-points) on 16 vCPUs (AMD EPYC), summing to 29 s.", "BoltzTraP2, band interpolation and Boltzmann transport (10 atoms, 5 bands, 558 irreducible k-points): 25 s on 4 vCPUs (AMD EPYC).", "Together these used 10 vCPU-minutes."]}}